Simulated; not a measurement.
{"formula": "BeS", "space_group": "F-43m", "property": "the gap and the moments in a hybrid functional", "method": {"name": "a hybrid functional, starting from the crystal as relaxed in r²SCAN", "program": "dft", "settings": {"hybrid": "r2SCAN0"}, "run_in": "r²SCAN0", "as_run": ["The DFT code calculated the crystal as relaxed in r²SCAN, with no atom moved, in r²SCAN0, which has 25% exact exchange at every range, with the rest of exchange and correlation from r²SCAN."], "in_general": "Bands and any moments are made self-consistent in the hybrid from the ground state's magnetic order, with atoms held and without spin–orbit coupling. The less a crystal screens, the more exact exchange it needs. In our tests against 125 nonmagnetic solids' measured gaps, HSE06 was mostly nearer where PBE0 gave under 5 eV, which averaged 0.5 too wide. PBE0 was nearer above. Beyond 6.5 eV both fell short. The DFT code gives the levels and the moments, and our own scripts find the band edges among them."}, "notes": ["The DFT code calculated the crystal as relaxed in r²SCAN, with no atom moved, in r²SCAN0, which has 25% exact exchange at every range, with the rest of exchange and correlation from r²SCAN."], "structure": {"cell": {"a": 4.869}, "sites": [["Be", "4a", 0, 0, 0], ["S", "4c", 0.25, 0.25, 0.25]], "relaxed_in": "r²SCAN", "starting_structure": "a measured one from the Crystallography Open Database"}, "values": {"band_gap_by_r²SCAN0_in_eV": 5.06}, "notes_on_the_results": {"notes": ["Band gap (r²SCAN0): 5.06 eV, indirect, from Γ to X. The least direct gap is 7.90 eV, at a point near k = (0.09, 0.03, 0). r²SCAN's own gap is 3.59 eV, and its least direct gap is 6.21 eV. Here k is in the reciprocal axes of the conventional cell."]}, "run_times": {"this_calculation": ["r²SCAN0 single point with band energies (2 atoms, 6×6×6 k-mesh, bands at 2 k-points): 7 s on 16 vCPUs (AMD EPYC)."]}}